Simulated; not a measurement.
{"formula": "K3Sm2SbTe6", "space_group": "C2/m", "property": "electric field gradients and quadrupole couplings", "method": {"name": "r²SCAN+rVV10", "program": "our DFT code", "known_error": "In our tests on 74 crystals, 83 quadrupole couplings of various elements lay typically 10% from the measured ones, and within 25% four times in five, though small ones can be far off."}, "notes": ["The gradients are for atoms at rest. Vzz is the tensor's principal value of largest size. A coupling is the size of eQVzz/h, for the isotope's tabulated quadrupole moment Q (Stone, IAEA, INDC(NDS)-0833, 2021). A site's number counts its element's sites in the structure's order.", "Spin–orbit coupling is left out, which can move the gradients at and beside Sb and Te. In our tests it moved some heavy elements' by next to nothing, and Bi's in Bi₂Se₃ by over half.", "Any hyperfine field from the 4f moments of Sm is left out.", "The remaining notes are on the crystal's structure and ground state.", "Sm is calculated as trivalent, with its 4f electrons held in the core, so their moment and levels are left out. Its PAW file is pslibrary's, regenerated with an added f projector that was set by agreement with VASP.", "Sm's empty 4f level may really lie below the conduction band, and narrow the gap.", "The gap in r²SCAN+rVV10 is usually too narrow, unless a real 4f level lies inside it.", "With spin–orbit coupling a gap in r²SCAN+rVV10 is usually too narrow, so it needn't be nearer the real one than the gap without.", "The ground state's values with spin–orbit coupling are our DFT code's without it, plus the changes that VASP finds in r²SCAN, since our DFT code can't add it with our PAW files that hold 4f electrons in the core."], "caution": "The crystal's structure or ground state is in some doubt; see the notes after the results.", "values": {"sites": {"K1": {"Vzz_1e21_V_per_m2": -1.0, "asymmetry": 0.51, "isotope": "39K", "quadrupole_coupling_size_MHz": 1.46, "highest_NQR_line_MHz": 0.759}, "K2": {"Vzz_1e21_V_per_m2": -0.9, "asymmetry": 0.14, "isotope": "39K", "quadrupole_coupling_size_MHz": 1.31, "highest_NQR_line_MHz": 0.655}, "Sm": {"Vzz_1e21_V_per_m2": null}, "Sb": {"Vzz_1e21_V_per_m2": -3.26, "asymmetry": 0.01, "Vzz_axis": "at 55° to its shortest bond (to Te)", "isotope": "121Sb", "quadrupole_coupling_size_MHz": 42.8, "highest_NQR_line_MHz": 12.8}, "Te1": {"Vzz_1e21_V_per_m2": 23.6, "asymmetry": 0.04}, "Te2": {"Vzz_1e21_V_per_m2": 23.5, "asymmetry": 0.03}}}, "structure": {"cell": {"a": 7.831, "b": 13.562, "c": 8.501, "beta": 107.89}, "sites": [["K", "2a", 0, 0, 0], ["K", "4g", 0, 0.3323, 0], ["Sm", "4h", 0, 0.1665, 0.5], ["Sb", "2d", 0, 0.5, 0.5], ["Te", "4i", 0.2435, 0, 0.7128], ["Te", "8j", 0.2347, 0.3361, 0.7126]], "relaxed_in": "r²SCAN+rVV10", "starting_structure": "a calculated one from the Alexandria database"}, "ground_state": {"method": "r²SCAN+rVV10", "program": "our DFT code", "energy_above_hull_meV_per_atom": 5, "magnetic_order_without_4f_moments": "none"}, "notes_on_the_results": {"notes": ["In 10²¹ V/m², Vzz comes out as +1.73 (asymmetry 0.02) at Sm. That isn't given as a value, since the 4f electrons are frozen as a round shell, which leaves out their own gradient.", "By Löwdin's projections, Sb's p orbital along the axis of Vzz holds 0.88 electrons, and the two across it 0.84 each on average. These counts move charge from anions to cations, so they compare only between sites with like neighbours, and to about 0.03 electron. In our tests an imbalance of under 0.2 electron followed the gradient poorly.", "The remaining notes are on the crystal's structure and ground state.", "The ground state's band edges weren't searched for again with spin–orbit coupling, so its gap with that may be too wide."]}, "run_times": {"this_property": ["Our DFT code, r²SCAN+rVV10 single point with electric field gradients (12 atoms, 100 k-points): 9 s on 16 vCPUs (AMD EPYC).", "Our DFT code, r²SCAN+rVV10 single point (12 atoms, 100 k-points): 9 s on 16 vCPUs (AMD EPYC).", "Together these used 4.8 vCPU-minutes."]}}